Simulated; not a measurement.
{"fragment": "W(N(CH3)2)2", "formula": "WC4H12N2", "face": "tetragonal WSi₂(112)", "about": "Part of a network of reactions for the thermal atomic layer deposition of WSi2 on itself. The slab was cut from the crystal at rev-vdW-DF2's lattice (a = 3.226, c = 7.858 Å), and is 8.4 Å thick, with its lowest 57% of atoms held and Si outermost. In rev-vdW-DF2 it had the lowest surface energy of 19 endings of 9 low-index faces that aren't polar, each in its smallest cell, at chemical potentials midway between those of the film's equilibria with its two neighbouring solids. In rev-vdW-DF2's tests of this slab with Cl, CO and an adatom, a finer k-mesh than the energies' moved an energy of adsorption by up to 0.005 eV (0.3%), a wider cell (where the site was the same) by 0.04 eV (2.4%), and more held layers by 0.09 eV (5.5%), where the percentages are of those energies' mean size. Its outer atoms shift off their symmetric places, in patterns that lie within 0.02 eV a cell of one another. The film is taken to be this form of the crystal, though it may grow in another, or be amorphous.", "method": "Plane-wave PAW DFT. rev-vdW-DF2 made the structures and vibrations, from starts that learned potentials proposed, and r²SCAN+rVV10, optB88-vdW and RPBE are single points on those structures. optB88-vdW is close kin to rev-vdW-DF2, so their agreement shows little, and RPBE has no dispersion, so it binds large fragments too weakly. A star marks what is adsorbed. Each fragment is alone in its cell on a clean face, where a film that grows is crowded and rough. Energies are electronic, with no zero-point energy unless they say so. The slab is W24Si60, with its lowest 48 atoms held, in a cell of 1.24 nm² by 25 Å, with a dipole correction. Its k-mesh is 2×2 shifted for structures and 3×3 for energies, which are extrapolated from a Gaussian smearing of 0.2 eV. Each energy had a search for lower electronic states. rev-vdW-DF2's also tested for a magnet, and the other methods have spin only where it found one. Free molecules and solids were relaxed in rev-vdW-DF2 too, in cells and meshes of their own, and each method has one cutoff for them and the slab. Atoms count as bonded within 1.22 times the sum of their covalent radii plus 0.1 Å, and hollows of different stacking aren't told apart. Wavenumbers are with the slab held still, so by the reduced mass the stretch of a bond to one of its atoms is too low, by up to about half where that atom is much the lighter.", "search": "The learned potential PET-MAD relaxed 112 starts, which were made by docking it at random sites. It then tried 96 changes to the lowest. Another learned potential relaxed 144 more starts. DFT relaxed 4 of the proposed structures.", "known_errors": ["Against 9 binding energies of H, O and small molecules on Ru, Rh and Ir, derived from measurements, the mean absolute error was 0.33 eV (29% of the mean size) in rev-vdW-DF2, 0.49 (43%) in r²SCAN+rVV10, 0.33 (29%) in optB88-vdW and 0.29 (25%) in RPBE. In rev-vdW-DF2, all of them were too strong. RPBE's error is mostly that of NH₃ and two alkanes, which it binds too weakly or not at all. In rev-vdW-DF2, 7 differences between them of over 0.2 eV (0.61 on average) were 25% off, and 100% had the right sign. So rev-vdW-DF2 missed our pass mark (0.2 eV and 25%, with differences under 50% off and 85% right in sign). Trends between faces are barely tested. No measured case had a halogen, a precursor or a large ligand, or was on Mo or a compound.", "In all 26 whole reactions that were checked against tabulated enthalpies (of metal halides, carbonyls and RuO₄), all four methods put the way from the gaseous precursor to the film too far uphill, by a mean 1.6 to 1.9 eV a molecule (47% to 57% of the mean size). Their spread doesn't show this error, and how it's shared among the steps is unknown.", "A random 75 early fragments were searched again, about three times as hard and from another seed. In rev-vdW-DF2 that found a state over 0.1 eV lower (3% of a mean formation energy) in 6 of them, by at most 0.8 eV. The larger ones among them had had about 50 to 65 starts on PET-MAD, where later ones have 112."], "first_starts_that_became_something_else_on_PET-MAD": {"W(N(CH3)2)* + N(CH3)2*": 4}, "formation_energy_eV": {"reaction": "W(solid) + 4 CH4(g) + 2 NH3(g) → W(N(CH3)2)2* + 5 H2(g)", "rev-vdW-DF2": 1.98, "r²SCAN+rVV10": 2.25, "optB88-vdW": 1.86, "RPBE": 4.06, "range": "2.20 eV, 87% of their mean size (0.39 eV without RPBE)", "signs": "agree"}, "in_rev-vdW-DF2": {"bonded": "W to 5 Si and 2 W; N to 1 Si (×2)", "bonds_to_the_slab_Å": {"W1–Si(s)": [2.47, 2.48, 2.48, 2.49, 2.49], "W1–W(s)": [3.2, 3.22], "N6–Si(s)": [1.86], "N15–Si(s)": [1.86]}, "own_bonds_Å": {"W1–N6": 2.32, "C2–N6": 1.47, "N6–C7": 1.48, "W1–N15": 2.32, "C11–N15": 1.47, "N15–C16": 1.47}, "bader_charge_e": -1.09, "bader_charges_e": {"W1": 0.29, "C2": 0.31, "N6": -1.35, "C7": 0.3, "C11": 0.31, "N15": -1.35, "C16": 0.3}, "work_function_eV": {"clean": 4.63, "with_it": 3.58}, "d_band_centre_of_the_bonded_atoms_when_clean_eV": -0.31, "largest_move_of_a_slab_atom_Å": 0.24, "poses_and_their_eV_above_it_on_the_structures_mesh": [["W to 5 Si and 2 W; N to 1 Si (×2)", 0.0], ["W to 5 Si and 2 W; N to 1 Si", 0.22]], "structure_Å": "W1 0.00 0.00 0.65; C2 -0.22 -2.66 2.67; H3 -1.14 -2.87 2.10; H4 0.25 -3.63 2.93; H5 -0.49 -2.15 3.61; N6 0.70 -1.84 1.88; C7 1.95 -1.62 2.64; H8 2.40 -2.59 2.94; H9 1.73 -1.04 3.55; H10 2.67 -1.07 2.03; C11 -2.65 -0.24 2.68; H12 -3.62 0.22 2.95; H13 -2.12 -0.50 3.62; H14 -2.85 -1.16 2.11; N15 -1.84 0.70 1.89; C16 -1.63 1.94 2.65; H17 -1.04 1.73 3.56; H18 -2.60 2.38 2.95; H19 -1.09 2.67 2.03; Si(s) 0.05 0.07 -1.82; W(s) -0.76 2.52 -1.20; W(s) 2.51 -0.72 -1.20; Si(s) 1.59 1.61 -0.37; Si(s) -1.55 -1.54 -0.55; Si(s) -2.25 0.88 0.08; Si(s) 0.89 -2.25 0.07"}, "run_times": ["a search for a fragment's poses with the learned potential PET-MAD (103 atoms): 932 s on 16 vCPUs (AMD EPYC).", "relaxations with a learned potential, and not DFT (103 atoms): 28 s on one shared H100.", "rev-vdW-DF2 relaxation of a slab, 5 runs (84 to 103 atoms): 26 to 560 s each on 16 vCPUs (AMD EPYC).", "rev-vdW-DF2 single point on a slab, with a search for lower electronic states, 3 runs (84 to 103 atoms): 16 to 371 s each on 16 vCPUs (AMD EPYC).", "r²SCAN+rVV10 single point on a slab, with a search for lower electronic states, 2 runs (84 to 103 atoms): 82 to 744 s each on 16 vCPUs (AMD EPYC, Intel Xeon).", "optB88-vdW single point on a slab, with a search for lower electronic states, 2 runs (84 to 103 atoms): 29 to 47 s each on 16 vCPUs (AMD EPYC).", "RPBE single point on a slab, with a search for lower electronic states, 2 runs (84 to 103 atoms): 19 to 47 s each on 16 vCPUs (AMD EPYC, Intel Xeon).", "rev-vdW-DF2 force constants of an adsorbate by finite differences in the DFT code, 4 runs (103 atoms): 318 to 657 s each on 16 vCPUs (AMD EPYC, Intel Xeon)."]}